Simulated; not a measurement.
{"formula": "Cu2FeCrO4", "space_group": "P-3m1", "property": "dielectric response", "method": {"name": "r²SCAN+U (U = 2.5 eV on Fe and 1 eV on Cr) finite displacements for the vibrations and the Born charges, by forces and Berry phases, and HSE06 perturbation theory for the electronic permittivity, at 0 K, in its magnetic order", "program": "dft", "known_error": "In our tests of this method on magnetic insulators in which HSE06 gave a value, most of them with a U, the electronic permittivity was typically 5% from the measured one (12 crystals, whose mean errors reached 10%), and the static one typically 7% (15, many measured at room temperature, whose mean errors reached 21%)."}, "notes": ["Perturbation theory here doesn't take r²SCAN with spin, so the electronic permittivity is HSE06's, on the same structure.", "The indices and the reflectance, at normal incidence, hold well below the gap and above the vibrations, and the polarisability is by Clausius and Mossotti's relation. A single permittivity is a mean over directions, and the single index and the reflectance follow from the mean electronic permittivity. The principal indices are listed lowest first, and the birefringence is their spread.", "Tensors have x along a and y in the plane of a and b, and a Born tensor is that of the atom at its site's listed position, with a row for each direction of the field. An element's sites are numbered in the structure's order.", "The listed frequencies are harmonic, at Γ and transverse, with each degenerate set given once. Stability away from Γ wasn't calculated.", "The remaining notes are on the crystal's structure and ground state.", "r²SCAN binds monovalent Cu in oxides too weakly against divalent Cu and the metal, by about 0.1 eV for each Cu atom in our test against measurement. So it makes Cu₂O unstable against CuO and Cu, though the real one is stable.", "In our tests on oxides, the gap in r²SCAN with a U missed measured ones by 0.5 eV on average, and was about as often too wide as too narrow.", "r²SCAN+U can choose the wrong magnetic order, or give one to a crystal that really has none."], "caution": "Some of these results are doubtful; see the notes after them.", "values": {"static_permittivity": 10.8, "electronic_permittivity": 5.92, "ionic_permittivity": 4.92, "refractive_index": 2.43, "principal_refractive_indices": [2.277, 2.508, 2.508], "birefringence": 0.231, "reflectance_below_the_gap": 0.174, "electronic_polarisability_Å3_per_formula_unit": 13.3, "static_permittivity_tensor": [[12.9, 0, 0], [0, 12.9, 0], [0, 0, 6.77]], "electronic_permittivity_tensor": [[6.29, 0, 0], [0, 6.29, 0], [0, 0, 5.19]], "born_charges_e": [{"site": "Cu", "mean": 0.8, "tensor": [[0.55, 0, 0], [0, 0.55, 0], [0, 0, 1.29]]}, {"site": "Fe", "mean": 3.55, "tensor": [[4.19, 0, 0], [0, 4.19, 0], [0, 0, 2.29]]}, {"site": "Cr", "mean": 3.33, "tensor": [[3.77, 0, 0], [0, 3.77, 0], [0, 0, 2.45]]}, {"site": "O1", "mean": -2.14, "tensor": [[-2.37, 0, 0], [0, -2.37, 0], [0, 0, -1.69]]}, {"site": "O2", "mean": -2.09, "tensor": [[-2.15, 0, 0], [0, -2.15, 0], [0, 0, -1.97]]}], "infrared_active_frequencies_cm-1": [54, 138, 253, 343, 360, 488, 641, 699], "permittivity_that_each_adds": [0.0, 0.08, 0.01, 2.81, 0.07, 1.49, 0.31, 0.13], "other_optical_frequencies_cm-1": [107, 248, 366, 466, 697, 738], "highest_polar_longitudinal_frequency_cm-1": 750}, "structure": {"cell": {"a": 3.012, "c": 11.391}, "sites": [["Cu", "2d", "1/3", "2/3", 0.2522], ["Fe", "1a", 0, 0, 0], ["Cr", "1b", 0, 0, 0.5], ["O", "2d", "1/3", "2/3", 0.0918], ["O", "2d", "1/3", "2/3", 0.4132]], "relaxed_in": "r²SCAN+U (U = 2.5 eV on Fe and 1 eV on Cr)", "starting_structure": "a calculated one from the Open Quantum Materials Database"}, "ground_state": {"method": "r²SCAN+U", "program": "dft", "energy_above_hull_meV_per_atom": 8, "magnetic_order": "ferrimagnetic", "kind_of_order_is_decided_in_this_method": false}, "notes_on_the_results": {"notes": ["Of the 4.92 that the ions add to the mean permittivity, 2.81 comes from the vibration at 343 cm⁻¹ (kinetic energy 69% O and 29% Fe) and 1.49 from that at 488 cm⁻¹ (66% O and 33% Cr). The polar vibrations' mean frequency, weighted by what each adds and taken over inverse squares, is 390 cm⁻¹. That leaves out those under 343 cm⁻¹, which together add only 0.10.", "The lowest optical vibration's kinetic energy is 35% Fe, 34% O and 31% Cr, and the highest one's 88% O and 12% Cu.", "Where the gap without exact exchange is narrow or closed, as it is here, HSE06's electronic permittivity can be far off.", "The structure's symmetry forbids piezoelectricity.", "For comparison, the crystal was relaxed again and calculated wholly in PBEsol, with a U of 2.8 eV on Cr and 3.5 eV on Fe. Its volume there is 0.7% smaller. Its gap on the k-mesh is then 0.67 eV. That gives a mean electronic permittivity of 8.96 and a static one of 14.3, with the lowest vibration at 52 cm⁻¹. That relaxation, and any run in PBEsol with phonons or Berry phases, count in this record's times, but not in its values.", "The remaining notes are on the crystal's structure and ground state.", "The magnetic order is undecided, since the lowest states are too close to rank with confidence.", "The gap depends on the order: in r²SCAN+U and on the same k-points, another state, with a net moment of 3.0 μB per formula unit, has a gap that is 0.20 eV wider."]}, "run_times": {"this_property": ["r²SCAN+U finite-difference Γ-point phonons with their ground state (8 atoms, 300 k-points, spin-polarised): 46 s on 16 vCPUs (AMD EPYC).", "r²SCAN+U single point with Berry-phase polarisation (8 atoms, 576 k-points, spin-polarised): 10 s on 4 vCPUs (AMD EPYC).", "r²SCAN+U single point with Berry-phase polarisation, 8 runs (8 atoms, 576 k-points, spin-polarised): 9 to 13 s each on 16 vCPUs (AMD EPYC), summing to 86 s.", "HSE06 single point (8 atoms, 98 k-points, spin-polarised): 10 s on 16 vCPUs (Intel Xeon).", "HSE06 DFPT permittivity and Born charges with their ground state (8 atoms, 98 k-points, further k-points of its own for the field's response, spin-polarised): 1.9 min on 16 vCPUs (AMD EPYC).", "PBEsol+U single point, 2 runs (8 atoms, spin-polarised): 5 s (128 k-points) and 8 s (576 k-points) on 4 vCPUs (AMD EPYC).", "PBEsol+U relaxation (8 atoms, 225 k-points, spin-polarised, 5 steps): 8 s on 4 vCPUs (AMD EPYC).", "PBEsol+U single point with band energies, 2 runs (8 atoms, 576 k-points, spin-polarised): 9 s (bands at 37 k-points) and 12 s (bands at 166 k-points) on 4 vCPUs (AMD EPYC).", "PBEsol+U DFPT Γ-point phonons, permittivity and Born charges with their ground state (8 atoms, 576 k-points, further k-points of its own for the field's response, spin-polarised): 2.5 min on 16 vCPUs (Intel Xeon).", "Together these used 1.9 vCPU-hours."]}}